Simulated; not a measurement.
{"formula": "Nb2Rh2InBi", "space_group": "I-42d", "property": "band gap", "method": {"name": "HSE06, without phonons or spin–orbit coupling, but for the values that name the coupling", "program": "dft", "known_error": "In our tests on 13 compounds of Ru, Rh or Os without moments, to which it gave under 2.3 eV, HSE06's gap was always wider than the measured one, by 0.35 eV on average."}, "notes": ["The change that spin–orbit coupling makes to the gap is from HSE06 made self-consistent with it."], "values": {"band_gap_eV": 0.96, "gap_type": "direct", "valence_top_at": "Γ", "conduction_bottom_at": "Γ", "least_direct_gap_eV": 0.96, "band_gap_with_spin_orbit_eV": 0.88, "least_direct_gap_with_spin_orbit_eV": 0.88}, "structure": {"cell": {"a": 6.219, "c": 12.471}, "sites": [["Nb", "8c", 0, 0, 0.2448], ["Rh", "8d", 0.2491, 0.25, 0.125], ["In", "4a", 0, 0, 0], ["Bi", "4b", 0, 0, 0.5]], "relaxed_in": "r²SCAN", "starting_structure": "a calculated one from the Open Quantum Materials Database"}, "ground_state": {"method": "r²SCAN", "program": "dft", "energy_above_hull_meV_per_atom": 13, "band_gap_eV": 0.59, "band_gap_with_spin_orbit_eV": 0.52, "magnetic_order": "none"}, "notes_on_the_results": {"notes": ["The coupling changes the ground state's gap by at most a third, and on average narrows its direct gaps by under a third of the least one, so the bands are taken not to be inverted by it."]}, "run_times": {"this_property": ["HSE06 single point with band energies (12 atoms, 75 k-points, bands at 4 k-points): 60 s on 16 vCPUs (AMD EPYC).", "HSE06+SOC single point (12 atoms, 75 k-points): 1.9 min on 32 vCPUs (AMD EPYC).", "Together these used 78 vCPU-minutes."]}}